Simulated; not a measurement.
{"formula": "Ba2CdZnAs2F2", "space_group": "P-4m2", "property": "band gap", "method": {"name": "HSE06, without phonons or spin–orbit coupling, but for the values that name the coupling", "program": "dft", "known_error": "In our tests on 150 semiconductors to which it gave 1 to 4 eV, HSE06 missed the measured gap by 0.3 eV on average, and was up to about 1 eV too narrow in ionic ones."}, "notes": ["In our tests on 16 gaps under 4 eV, HSE06 with the coupling was 0.2 eV narrower than measured on average, and it can be 1 eV narrower in an ionic crystal."], "values": {"band_gap_eV": 1.28, "gap_type": "direct", "valence_top_at": "Γ", "conduction_bottom_at": "Γ", "least_direct_gap_eV": 1.28, "band_gap_with_spin_orbit_eV": 1.19}, "structure": {"cell": {"a": 4.337, "c": 9.582}, "sites": [["Ba", "2g", 0, 0.5, 0.342], ["Cd", "1a", 0, 0, 0], ["Zn", "1b", 0.5, 0.5, 0], ["As", "2g", 0, 0.5, 0.8336], ["F", "1c", 0.5, 0.5, 0.5], ["F", "1d", 0, 0, 0.5]], "relaxed_in": "r²SCAN", "starting_structure": "a calculated one from the Open Quantum Materials Database"}, "ground_state": {"method": "r²SCAN", "program": "dft", "energy_above_hull_meV_per_atom": 18, "band_gap_eV": 0.91, "magnetic_order": "none"}, "notes_on_the_results": {"notes": ["The gap with spin–orbit coupling is HSE06's, less the 0.09 eV that the coupling takes from the gap in r²SCAN on this structure."]}, "run_times": {"this_property": ["HSE06 single point (8 atoms, 72 k-points): 20 s on 16 vCPUs (Intel Xeon).", "r²SCAN+SOC single point with band energies (8 atoms, 72 k-points, with a search for the band edges over many further k-points): 40 s on 16 vCPUs (Intel Xeon).", "Together these used 16 vCPU-minutes.", "Of these, the runs added for a study of the band edges with spin–orbit coupling (methods run: r²SCAN+SOC) used 11 vCPU-minutes.", "A calculation may also rest on runs that weren't added for it."]}}